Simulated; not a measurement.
{"series": "A free film of polar orthorhombic (Pca2₁) ZrO2 with (111) faces, 5 layers of cations thick, at its crystal's own lattice, with 2 × (H2O taken up) on each face of the cell", "what_changes": "what cancels the polarisation's bound charge", "about": "These values are gathered from the members' own records, and the series may have further members that aren't given here. A pair of members is compared in the methods that have both. The methods disagree on it if two put it in opposite orders, each by more than any stated margin, and it's otherwise too close to tell if one is within that margin. Signs are counted likewise. A percentage is null where the mean size is within the margin. Agreement between methods doesn't show that they're right.", "quantities": [{"quantity": "the film's energy over the compound's usual crystal, against free H2O at 0 K, in meV per cation", "methods_and_checks": [{"for": ["nothing"], "about": "Single points, in VASP unless another code is named, on r²SCAN+rVV10 structures that the learned potential PET-MAD searched, at 0 K with static nuclei. One-shot HSE06 is HSE06's energy and levels on r²SCAN+rVV10's orbitals, without self-consistency. r²SCAN+rVV10's adsorption energies of water, with no vibrations, against 10 heats measured on oxides' powders: 39% off on average (our mark is 25%), and 10 are too large in size; the changes between them are 59% off (mark 50%), and 26 of 33 go the right way. This missed our marks. r²SCAN+rVV10's adsorption energies of water and ammonia, with no vibrations, against 6 from thermal desorption off single faces of TiO2 and MgO: 24% off on average (our mark is 25%), and 5 are too large in size; the changes between them are 40% off (mark 50%), and 6 of 6 go the right way. This met our marks. r²SCAN+rVV10's surface energies with water, against 7 measured on powders: 62% off on average (our mark is 25%), and 0 are too large in size; the changes between them are 92% off (mark 50%), and 13 of 17 go the right way. This missed our marks. A search with twice the effort, from another seed, found a lower form, by over 0.02 J/m², in 3 of 34 films with an ending or moved ions that keep their phase. The largest gain was 0.09 J/m², or 8% of their mean surface energy. The records give the forms so found, but a film with no such start may have missed as much."}, {"for": ["1 × (H⁺ taken off on the polarisation's positive face and H⁺ added on its negative one)"], "about": "Single points, in VASP unless another code is named, on r²SCAN+rVV10 structures that the learned potential PET-MAD searched, at 0 K with static nuclei. One-shot HSE06 is HSE06's energy and levels on r²SCAN+rVV10's orbitals, without self-consistency. It hasn't been checked against measurements. A search with twice the effort, from another seed, found a lower form, by over 0.02 J/m², in 3 of 34 films with an ending or moved ions that keep their phase. The largest gain was 0.09 J/m², or 8% of their mean surface energy. The records give the forms so found, but a film with no such start may have missed as much."}], "members": [{"member": "nothing", "note": "A film that we count as having left this phase is 0.01 J/m² lower in r²SCAN+rVV10. Its faces have over 11 μC/cm² of uncancelled charge.", "r²SCAN+rVV10": 195.7, "r²SCAN": 169.2, "PBEsol": 162.2, "LDA": 139.8, "one-shot HSE06": 179.3}, {"member": "1 × (H⁺ taken off on the polarisation's positive face and H⁺ added on its negative one)", "r²SCAN+rVV10": 158.4, "r²SCAN": 139.4, "PBEsol": 133.5, "LDA": 107.4, "one-shot HSE06": 164.3}], "agreement": {"margin": 3.0, "all methods": {"on_each_member's_sign": {"agree": 2, "disagree": 0}, "on_each_pair's_order": {"agree": 1, "disagree": 0}}, "r²SCAN against r²SCAN+rVV10": {"on_each_member's_sign": {"agree": 2, "disagree": 0}, "on_each_pair's_order": {"agree": 1, "disagree": 0}, "mean_difference": -22.8, "mean_absolute_difference_as_percent_of_the_mean_size": 12.8, "mean_absolute_difference_in_changes_between_members_as_percent_of_their_mean_size": 20.1}, "PBEsol against r²SCAN+rVV10": {"on_each_member's_sign": {"agree": 2, "disagree": 0}, "on_each_pair's_order": {"agree": 1, "disagree": 0}, "mean_difference": -29.2, "mean_absolute_difference_as_percent_of_the_mean_size": 16.5, "mean_absolute_difference_in_changes_between_members_as_percent_of_their_mean_size": 23.1}, "LDA against r²SCAN+rVV10": {"on_each_member's_sign": {"agree": 2, "disagree": 0}, "on_each_pair's_order": {"agree": 1, "disagree": 0}, "mean_difference": -53.4, "mean_absolute_difference_as_percent_of_the_mean_size": 30.2, "mean_absolute_difference_in_changes_between_members_as_percent_of_their_mean_size": 13.1}, "one-shot HSE06 against r²SCAN+rVV10": {"on_each_member's_sign": {"agree": 2, "disagree": 0}, "on_each_pair's_order": {"agree": 1, "disagree": 0}, "mean_difference": -5.25, "mean_absolute_difference_as_percent_of_the_mean_size": 6.3, "mean_absolute_difference_in_changes_between_members_as_percent_of_their_mean_size": 59.8}}}, {"quantity": "the film's gap, in eV", "methods_and_checks": ["Single points, in VASP unless another code is named, on r²SCAN+rVV10 structures that the learned potential PET-MAD searched, at 0 K with static nuclei. One-shot HSE06 is HSE06's energy and levels on r²SCAN+rVV10's orbitals, without self-consistency. The crystals' ionisation energies in HSE06, one-shot or self-consistent, against 9 from photoemission on oxides and GaN: 7% off on average (our mark is 10%), and 3 are too large in size; the changes between them are 71% off (mark 50%), and 24 of 27 go the right way. This missed our marks. A search with twice the effort, from another seed, found a lower form, by over 0.02 J/m², in 3 of 34 films with an ending or moved ions that keep their phase. The largest gain was 0.09 J/m², or 8% of their mean surface energy. The records give the forms so found, but a film with no such start may have missed as much. With hydrogen on the faces, the levels depend on which of several nearly tied arrangements is lowest. In 33 of our first 94 watered films with several forms, those within 0.1 eV of each other differed by over 0.5 eV in the vacuum's step, and by up to 1.9 eV, or 30% of an ionisation energy. One-shot gaps are wider than self-consistent ones by 10% in TiO2, 32% in CeO2, and within 5% of them in our other compounds that had both."], "members": [{"member": "nothing", "note": "A film that we count as having left this phase is 0.01 J/m² lower in r²SCAN+rVV10. Its faces have over 11 μC/cm² of uncancelled charge.", "r²SCAN+rVV10": 3.44, "one-shot HSE06": 4.7}, {"member": "1 × (H⁺ taken off on the polarisation's positive face and H⁺ added on its negative one)", "r²SCAN+rVV10": 4.39, "one-shot HSE06": 5.6}], "agreement": {"margin": 0.05, "one-shot HSE06 against r²SCAN+rVV10": {"on_each_member's_sign": {"agree": 2, "disagree": 0}, "on_each_pair's_order": {"agree": 1, "disagree": 0}, "mean_difference": 1.24, "mean_absolute_difference_as_percent_of_the_mean_size": 31.5, "mean_absolute_difference_in_changes_between_members_as_percent_of_their_mean_size": 5.3}}}, {"quantity": "the vacuum's level beside the polarisation's negative face, over that beside its positive one, in eV", "methods_and_checks": ["Single points, in VASP unless another code is named, on r²SCAN+rVV10 structures that the learned potential PET-MAD searched, at 0 K with static nuclei. One-shot HSE06 is HSE06's energy and levels on r²SCAN+rVV10's orbitals, without self-consistency. It hasn't been checked against measurements. A search with twice the effort, from another seed, found a lower form, by over 0.02 J/m², in 3 of 34 films with an ending or moved ions that keep their phase. The largest gain was 0.09 J/m², or 8% of their mean surface energy. The records give the forms so found, but a film with no such start may have missed as much. With hydrogen on the faces, the levels depend on which of several nearly tied arrangements is lowest. In 33 of our first 94 watered films with several forms, those within 0.1 eV of each other differed by over 0.5 eV in the vacuum's step, and by up to 1.9 eV, or 30% of an ionisation energy."], "members": [{"member": "nothing", "note": "A film that we count as having left this phase is 0.01 J/m² lower in r²SCAN+rVV10. Its faces have over 11 μC/cm² of uncancelled charge.", "r²SCAN+rVV10": 1.03, "r²SCAN": 1.03, "PBEsol": 0.91, "LDA": 0.92}, {"member": "1 × (H⁺ taken off on the polarisation's positive face and H⁺ added on its negative one)", "r²SCAN+rVV10": 0.48, "r²SCAN": 0.48, "PBEsol": 0.45, "LDA": 0.46}], "agreement": {"margin": 0.05, "all methods": {"on_each_member's_sign": {"agree": 2, "disagree": 0}, "on_each_pair's_order": {"agree": 1, "disagree": 0}}, "r²SCAN against r²SCAN+rVV10": {"on_each_member's_sign": {"agree": 2, "disagree": 0}, "on_each_pair's_order": {"agree": 1, "disagree": 0}, "mean_difference": 0.0, "mean_absolute_difference_as_percent_of_the_mean_size": 0.0, "mean_absolute_difference_in_changes_between_members_as_percent_of_their_mean_size": 0.0}, "PBEsol against r²SCAN+rVV10": {"on_each_member's_sign": {"agree": 2, "disagree": 0}, "on_each_pair's_order": {"agree": 1, "disagree": 0}, "mean_difference": -0.075, "mean_absolute_difference_as_percent_of_the_mean_size": 9.9, "mean_absolute_difference_in_changes_between_members_as_percent_of_their_mean_size": 16.4}, "LDA against r²SCAN+rVV10": {"on_each_member's_sign": {"agree": 2, "disagree": 0}, "on_each_pair's_order": {"agree": 1, "disagree": 0}, "mean_difference": -0.065, "mean_absolute_difference_as_percent_of_the_mean_size": 8.6, "mean_absolute_difference_in_changes_between_members_as_percent_of_their_mean_size": 16.4}}}, {"quantity": "the polar shift in the film's middle, as a percentage of the crystal's", "methods_and_checks": ["Single points, in VASP unless another code is named, on r²SCAN+rVV10 structures that the learned potential PET-MAD searched, at 0 K with static nuclei. One-shot HSE06 is HSE06's energy and levels on r²SCAN+rVV10's orbitals, without self-consistency. It hasn't been checked against measurements. A search with twice the effort, from another seed, found a lower form, by over 0.02 J/m², in 3 of 34 films with an ending or moved ions that keep their phase. The largest gain was 0.09 J/m², or 8% of their mean surface energy. The records give the forms so found, but a film with no such start may have missed as much. With hydrogen on the faces, the levels depend on which of several nearly tied arrangements is lowest. In 33 of our first 94 watered films with several forms, those within 0.1 eV of each other differed by over 0.5 eV in the vacuum's step, and by up to 1.9 eV, or 30% of an ionisation energy."], "members": [{"member": "nothing", "note": "A film that we count as having left this phase is 0.01 J/m² lower in r²SCAN+rVV10. Its faces have over 11 μC/cm² of uncancelled charge.", "r²SCAN+rVV10": 64.0}, {"member": "1 × (H⁺ taken off on the polarisation's positive face and H⁺ added on its negative one)", "r²SCAN+rVV10": 105.0}]}]}